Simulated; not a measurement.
{"formula": "BaZnAm2O5", "space_group": "I4/mcm", "property": "effective masses", "method": {"name": "r²SCAN without spin–orbit coupling or phonons, as the bare bands' conductivity masses, averaged over each edge's carriers at 300 K", "program": "The DFT code and BoltzTraP2 26.3.1", "known_error": "We have no test on magnets or on bands as narrow as its electrons', whose masses depend strongly on the functional, and whose real carriers often hop as small polarons."}, "notes": ["A carrier's mass is the harmonic mean over directions.", "The distance to the next band is the least at one k-point, among the states within 0.1 eV of the edge.", "The masses are averaged over magnetic domains.", "A density-of-states mass is that of one band with both spins which would hold as many carriers.", "The moments are held in their order, which a real crystal may have lost at 300 K. Another order, even of nearly the same energy, can halve or double a heavy mass.", "In reality an actinide's 5f bands are much changed by spin–orbit coupling and by correlation, which are left out, so the figures for any edge that is made of them are only a rough guide.", "The remaining notes are on the crystal's structure and ground state.", "Nearly all the compounds of Am from which the hull is built are copies of like elements' compounds, so a missing competing phase is likelier than usual.", "A partly filled 5f shell has several states in r²SCAN, and a calculation can end in one that is up to 0.1 eV per atom above the lowest, with another gap and another ranking of the magnetic orders. In our tests against measurement, r²SCAN bound trivalent americium too weakly, by about 0.8 eV for each Am atom, and tetravalent by 0.4. So it can make americium divalent where it really isn't.", "The ground state's moments on americium are the spins alone, without the orbital moments that spin–orbit coupling brings. In trivalent americium, the usual kind, the orbital moment cancels the spin, so americium may really have no moment.", "r²SCAN puts the filled 5f levels of americium too high and the empty ones too low, so the real gap may be much wider than r²SCAN's, as it was by 1.5 to 2 eV in our tests of three dioxides.", "With spin–orbit coupling a gap in r²SCAN is usually too narrow, so it needn't be nearer the real one than the gap without.", "r²SCAN can choose the wrong magnetic order, or give one to a crystal that really has none."], "caution": "Some of these results are doubtful; see the notes after them.", "structure": {"cell": {"a": 6.703, "c": 11.627}, "sites": [["Ba", "4a", 0, 0, 0.25], ["Zn", "4b", 0, 0.5, 0.25], ["Am", "8h", 0.1757, 0.6757, 0], ["O", "4c", 0, 0, 0], ["O", "16l", 0.1471, 0.6471, 0.3675]], "relaxed_in": "r²SCAN", "starting_structure": "a guess, made by putting other elements into another crystal's structure, with its cell estimated from like compounds, by learned potentials and a fit to DFT's volumes"}, "values": {"electron_mass_mₑ": 3.7, "electron_masses_by_direction_mₑ": {"in the ab plane": 3.0, "along c": 7.0}, "electron_density_of_states_mass_mₑ": 1.9, "effective_density_of_conduction_states_at_300_K_per_cm3": 6.8e+19, "conduction_bottom_at": "Γ", "distance_to_the_next_conduction_band_of_its_spin_eV": 0.01, "distance_to_the_conduction_bottom_of_the_other_spin_eV": 2.4, "hole_mass_mₑ": 2.2, "hole_masses_by_direction_mₑ": {"in the ab plane": 1.5, "along c": 23}, "hole_density_of_states_mass_mₑ": 2.2, "effective_density_of_valence_states_at_300_K_per_cm3": 8.3e+19, "valence_top_at": "Γ", "distance_to_the_next_valence_band_of_its_spin_eV": 0.04, "distance_to_the_valence_top_of_the_other_spin_eV": 1.97}, "ground_state": {"method": "r²SCAN", "program": "dft", "energy_above_hull_meV_per_atom": 31, "magnetic_order": "ferromagnetic"}, "notes_on_the_results": {"notes": ["Spin–orbit coupling, which is left out, takes much of r²SCAN's gap, so the real masses may be far from these, and even several times lighter.", "The gap of these bands, 0.12 eV, is well under HSE06's, 2.60, so their edges may be other states than the real ones, or have other shapes.", "The remaining notes are on the crystal's structure and ground state.", "Another structure of this formula, one built by analogy with a form of BaSm₂ZnO₅, in space group Pnma, lies 13 meV per atom below the crystal.", "The gap depends on the magnetic order: on the k-points of the final runs in r²SCAN, an order with opposed spins at +10.2 meV per Am has a gap about 0.3 eV wider than the given order's.", "A distortion to a lower symmetry shifts atoms by up to 0.06 Å, which is averaged out in the structure that is given."]}, "run_times": {"this_property": ["r²SCAN single point with band energies, 5 runs (18 atoms, 144 k-points, spin-polarised): from 74 s (bands at 40 k-points) to 2.8 min (bands at 320 k-points) on 16 vCPUs (Intel Xeon), summing to 11 min.", "BoltzTraP2, band interpolation and Boltzmann transport (18 atoms, 12 bands, 482 irreducible k-points): 8 s on 4 vCPUs (AMD EPYC).", "Together these used 2.9 vCPU-hours."]}}